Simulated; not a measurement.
{"formula": "AgSn5As4", "space_group": "I4/mmm", "property": "optical response and colour of a metal", "method": {"name": "r²SCAN", "program": "dft", "known_error": "In our tests on 21 metals, its reflectance near 633 nm missed the measured one by 4 percentage points in the median, but by 19 to 28 in copper, TiN and AuAl₂, and in an earlier test by 38 in VN."}, "notes": ["The spectrum is that of independent particles, without local fields or spin–orbit coupling. The free electrons' damping isn't calculated, but taken as 0.1 eV. The transitions between bands are smeared by 0.1 eV, and their lifetimes, which would smooth peaks and dips, are left out.", "A reflectance is a flat surface's at normal incidence, and the colour is that of its mirror reflection in daylight. They and ε are means over polarisations. The film is free-standing and has that mean ε, and the sunlight is AM1.5G. The sphere is far smaller than the wavelength, and a value for a range is a mean over photon energy. The dip is the lowest clear local minimum from 390 to 750 nm, and its place is only rough.", "The lowest plasmon is taken as the first energy at which ε₁ rises through zero with an ε₂ under 2, or under 5 if that zero is sharp. The strongest peak of energy loss can lie far higher. Over 8 eV ε₁ often grazes zero, so the plasmon can be many eV wide, and another zero could have counted. Its energy hasn't been tested against measurement.", "The remaining notes are on the crystal's structure and ground state.", "r²SCAN puts grey tin, the reference for Sn, about 0.1 eV per atom too far below white tin, the metal (against the real difference in Mehl et al., arXiv:2010.07168). So a metal's formation energy can be about 0.1 eV too high for each Sn atom, as our fit to measured intermetallics also finds, with a wide scatter. That changes its energy above the hull only where elemental Sn is a competing phase."], "values": {"unscreened_plasma_energy_of_free_electrons_eV": 7.07, "least_unscreened_plasma_energy_over_polarisations_eV": 4.39, "polarisation_of_plasmon_and_onset": "across c", "lowest_plasmon_eV": 15.39, "interband_onset_eV": null, "reflectance_percent": {"450 nm": 77, "550 nm": 75, "633 nm": 73, "650 nm": 72}, "permittivity_at_633_nm": {"ε1": -19, "ε2": 36}, "dip_in_reflectance": {"wavelength_nm": 670, "reflectance_percent": 72}, "interband_ε2": {"0.5 eV": 54, "0.75 eV": 65, "1 eV": 57, "1.25 eV": 42, "1.5 eV": 43, "2 eV": 34, "3 eV": 12, "5 eV": 2.7}, "plasmonic_quality_−ε1/ε2_at_633_nm": 0.53, "colour_CIELAB": {"L*": 89, "a*": -1, "b*": -2, "C*": 2}, "sunlight_absorbed_by_an_opaque_piece_percent": 23, "daylight_through_a_10_nm_film_percent": 11, "width_of_hyperbolic_range_eV": 0.0, "absorption_of_a_small_sphere_in_water_um2_per_um3": {"400 to 700 nm": 7.6, "700 to 1350 nm": 2.6}, "mean_interband_ε2_from_800_to_2500_nm": 52}, "structure": {"cell": {"a": 4.059, "c": 28.984}, "sites": [["Ag", "2a", 0, 0, 0], ["Sn", "2b", 0, 0, 0.5], ["Sn", "4e", 0, 0, 0.1022], ["Sn", "4e", 0, 0, 0.3009], ["As", "4e", 0, 0, 0.1992], ["As", "4e", 0, 0, 0.399]], "relaxed_in": "r²SCAN", "starting_structure": "a calculated one from the Alexandria database"}, "ground_state": {"method": "r²SCAN", "program": "dft", "energy_above_hull_meV_per_atom": 77, "magnetic_order": "none"}, "notes_on_the_results": {"notes": ["The free electrons' plasma energy is 7.07 eV (8.1 across c and 4.4 along c). The plasmon is given for light polarised across c, where the crystal conducts best. With the transitions between bands, the lowest plasmon lies at 15.39 eV, where that polarisation's ε₁ rises through zero and ε₂, with the free electrons' part, is 0.35.", "Up to 8 eV, the mean ε₂ of the transitions between bands has local peaks of 67 at 0.8 eV and 4.0 at 6.9 eV. For light polarised across c, the ε₂ of the transitions between bands is already over 1 at 0.3 eV, the lowest energy that is looked at, so no onset is given. A clear window, in which it stays under 1 just above the plasmon, is looked for only where the plasmon lies under 5 eV.", "The absorption of a small sphere of it in water has no strong, clear peak between 0.5 and 5 eV, but rises to 195 μm² per μm³ by 5 eV. The sphere's plasmon needs ε₁ near −3.5 and a small ε₂.", "From 0.49 eV to 1.04 eV, ε₁ is negative for one polarisation and positive for another. But to count as hyperbolic it has to be larger in size than ε₂ in both, and no such range is 0.05 eV wide. Within that stretch it comes nearest at 0.66 eV, where ε is −115 + 72i across c and 33 + 84i along c."]}, "run_times": {"this_property": ["r²SCAN single point with independent-particle optics (10 atoms, 256 k-points, 128-point k-mesh for the optics, 144 bands, k·p interpolation between the k-points): 2.2 min on 4 vCPUs (Intel Xeon)."]}}